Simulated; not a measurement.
{"property": "core-level binding energies and their shifts (XPS)", "surface": "bare Rh(111)", "species": "SF6 (sulfur hexafluoride), after a reaction on the surface. It is split into F3S (bonded to the surface's Rh) and 3 × F (bonded to the surface's Rh). Within the adsorbate 3 S–F bonds opened.", "series": ["Core levels of the products of the adsorption of fluorinating gases on bare Rh(111), changing the gas", "Core levels of the products of the adsorption of compounds of S on bare Rh(111), changing the ligands", "Core levels of the products of the adsorption of the compounds MF6 on bare Rh(111), changing the central atom M", "Core levels of the products of the adsorption of SF6 on the close-packed faces of bare metals, changing the metal"], "slab": "The slab was cut from the bulk crystal, with 4 atomic layers. The lowest 2 are held at the bulk's places. Here its cell has 64 Rh, S and 6 F in all, on 0.99 nm², which makes 1.01 of the added species per nm².", "definition": "A binding energy is the energy that takes one electron out of that atom's core shell, with the other electrons relaxed and the nuclei held, as in the main line of an X-ray photoelectron spectrum (XPS). It counts from the Fermi level. For a shift from a gas, the clean face's work function is added. A shift is this line less the other, so that a positive one is a higher binding energy. Its initial-state part is the change in the depth of the shell's Kohn–Sham level without a hole, and its final-state part is the rest, which is negative where the hole is better screened. Satellites, multiplets and vibrations are left out.", "method": "Plane-wave PAW DFT in VASP 6.6.1, in r²SCAN, RPBE and PBEsol, all on that one structure, with a cutoff of 450 eV, real-space projectors, Gaussian smearing of 0.15 eV, a Γ-centred 3×3 mesh, and the Coulomb kernel cut off across the vacuum. The PAW files are Rh, S_GW and F. Each energy is the difference of two self-consistent total energies, with and without the hole (ΔSCF). The hole is spherical and has no spin, and the rest of the core is frozen. The runs have no spin. The electron goes to the Fermi level. Our own classical correction, for a charge and its mirror image with the calculated dipole, takes out the repulsion of the hole's periodic images. Charges are Bader's, from critic2, and count the hole's own. They're only a rough guide to a shift, since a hole makes its atom's basin swell, and the border between two atoms of one element moves easily. So a species' gain of Bader electrons overstates what the hole draws from the slab, most of all where its atom is bonded to the surface. A bond here is a distance within about 0.4 Å of the sum of two covalent radii.", "scale": "The calculation gives only differences, so each functional is made to match one measured line of each element, which no shift depends on: S 2p3/2 at 170.2 eV in H2S gas (as given by Jolly, 1980); F 1s at 694.31 eV in HF gas (as given by Beach, 1985); Rh 3d5/2 at 307.2 eV from the Fermi level in rhodium (as given by the X-Ray Data Booklet).", "known_errors": "Our lab check was on faces of metals, clean and with atoms or small molecules. r²SCAN missed 19 measured shifts of the substrate's own top atoms by 0.07 eV on average, or 20% of their mean size (RPBE by 0.06 eV and PBEsol by 0.06 eV), and by 0.1 at most, and had the right sign in 15 of the 15 of 0.2 eV or more. It missed 34 binding energies by 0.20 eV on average, or 0.05% (RPBE by 0.26 eV and PBEsol by 0.27 eV), and by 0.7 at most. In a change of those from one species or surface to another it missed by 0.29 eV, or 23% of the changes' mean size. That met our own marks. It had no case like this one, with such a species on this sort of substrate, so these values' errors may be larger. On the molecules by which we chose the PAW files, r²SCAN's shifts differed on average from those of all-electron PySCF, whose whole core relaxes, by 0.29 eV for S (6%; 6 molecules; 0.05 eV in the final-state part alone) and 0.03 eV for F (3%; 8 molecules; 0.01 eV in the final-state part alone). No all-electron calculation has tested the frozen core of Rh. In tests on Al, Cu or Ru, a line moved by 0.02 eV on average and 0.07 at most with the holes twice as far apart, at the same coverage (6 holes, in PBEsol); by 0.01 eV on average and 0.02 at most with a finer k-mesh (6 holes, in PBEsol); by 0.04 eV on average and 0.14 at most with a cutoff of 600 eV and exact projectors (6 holes, in r²SCAN). At the top of a tall species the holes' distance moved one by 0.11 eV. No thicker slab of a metal was tested. No shift of a surface species from a free molecule was checked against measurements, and such a one also has the error of the face's vacuum level. The lines are for this coverage, and include the field of the species in the other cells. In three PBEsol tests outside metals, a quarter of the coverage moved a line by 0.14 to 0.37 eV, or 14 to 27% of the species' change to the vacuum level. A line also depends on its structure: bonds 0.02 Å shorter moved one molecule's Hf 4f by 0.22 eV.", "substrate": {"about": "Its own lines are of a hole in a supercell of 64 atoms of the bulk crystal, at the slab's calculated lattice. The scales' crystals have lattices of their own, so even a pure metal's line can differ a little from the one that sets its scale.", "binding_energy_eV": {"Rh 3d5/2": {"r²SCAN": 307.22, "RPBE": 307.22, "PBEsol": 307.22}}, "clean_face's_work_function_eV": {"r²SCAN": 5.14, "RPBE": 4.97, "PBEsol": 5.29}, "work_function_with_the_species_in_r²SCAN_eV": 5.68}, "lines": [{"line": "S 2p3/2", "atom": "S1", "which_is": "S in F3S, bonded to 3 F, and to Rh of the surface", "atoms_like_it_with_itself": 1, "bond_lengths_ang": {"F": [1.57, 1.59, 1.59], "surface Rh": [2.55]}, "height_over_the_clean_face's_outermost_heavy_atom_ang": 2.5, "binding_energy_eV": {"r²SCAN": 167.62, "RPBE": 167.4, "PBEsol": 167.35}, "shifts": [{"from": "free SF6's S bonded to 6 F", "eV": {"r²SCAN": -7.33, "RPBE": -7.19, "PBEsol": -6.93}, "initial-state_part_in_r²SCAN_eV": -3.27, "final-state_part_in_r²SCAN_eV": -4.06}], "in_r²SCAN": {"bader_charge_without_and_with_the_hole_e": [2.47, 1.84], "species'_gain_of_bader_electrons_with_the_hole": 0.91, "correction_for_the_hole's_images_already_included_eV": 0.0}}, {"line": "F 1s", "atom": "F2", "which_is": "F, bonded to 3 Rh of the surface", "atoms_like_it_with_itself": 1, "bond_lengths_ang": {"surface Rh": [2.2, 2.23, 2.23]}, "height_over_the_clean_face's_outermost_heavy_atom_ang": 1.6, "binding_energy_eV": {"r²SCAN": 682.69, "RPBE": 682.72, "PBEsol": 682.84}, "shifts": [{"from": "free SF6's F bonded to S", "eV": {"r²SCAN": -7.05, "RPBE": -6.9, "PBEsol": -6.66}, "initial-state_part_in_r²SCAN_eV": -2.27, "final-state_part_in_r²SCAN_eV": -4.78}], "in_r²SCAN": {"bader_charge_without_and_with_the_hole_e": [-0.63, -0.04], "species'_gain_of_bader_electrons_with_the_hole": 0.46, "correction_for_the_hole's_images_already_included_eV": -0.01}}, {"line": "F 1s", "atom": "F3", "which_is": "F, bonded to Rh of the surface", "atoms_like_it_with_itself": 2, "bond_lengths_ang": {"surface Rh": [2.08]}, "height_over_the_clean_face's_outermost_heavy_atom_ang": 2.1, "binding_energy_eV": {"r²SCAN": 682.85, "RPBE": 682.82, "PBEsol": 682.91}, "shifts": [{"from": "free SF6's F bonded to S", "eV": {"r²SCAN": -6.9, "RPBE": -6.8, "PBEsol": -6.59}, "initial-state_part_in_r²SCAN_eV": -2.42, "final-state_part_in_r²SCAN_eV": -4.48}], "in_r²SCAN": {"bader_charge_without_and_with_the_hole_e": [-0.6, -0.02], "species'_gain_of_bader_electrons_with_the_hole": 0.54, "correction_for_the_hole's_images_already_included_eV": -0.01}}, {"line": "F 1s", "atom": "F4", "which_is": "F in F3S, bonded to S", "atoms_like_it_with_itself": 3, "bond_lengths_ang": {"S": [1.59]}, "height_over_the_clean_face's_outermost_heavy_atom_ang": 3.0, "binding_energy_eV": {"r²SCAN": 685.98, "RPBE": 685.82, "PBEsol": 685.81}, "shifts": [{"from": "free SF6's F bonded to S", "eV": {"r²SCAN": -3.77, "RPBE": -3.8, "PBEsol": -3.7}, "initial-state_part_in_r²SCAN_eV": -0.41, "final-state_part_in_r²SCAN_eV": -3.36}], "in_r²SCAN": {"bader_charge_without_and_with_the_hole_e": [-0.67, 0.01], "species'_gain_of_bader_electrons_with_the_hole": 0.59, "range_of_the_like_atoms'_initial-state_shifts_from_this_one_eV": [-0.01, 0.09], "correction_for_the_hole's_images_already_included_eV": -0.05}}, {"line": "Rh 3d5/2", "atom": "Rh5", "which_is": "surface Rh bonded to 9 Rh, and to S of the species", "atoms_like_it_with_itself": 1, "bond_lengths_ang": {"Rh": "2.67 to 2.71", "species S": [2.55]}, "height_over_the_clean_face's_outermost_heavy_atom_ang": 0.0, "binding_energy_eV": {"r²SCAN": 306.71, "RPBE": 306.7, "PBEsol": 306.72}, "shifts": [{"from": "the substrate's own line", "eV": {"r²SCAN": -0.51, "RPBE": -0.52, "PBEsol": -0.5}, "initial-state_part_in_r²SCAN_eV": -0.59, "final-state_part_in_r²SCAN_eV": 0.08}], "in_r²SCAN": {"bader_charge_without_and_with_the_hole_e": [-0.02, -0.14], "correction_for_the_hole's_images_already_included_eV": 0.0}}, {"line": "Rh 3d5/2", "atom": "Rh6", "which_is": "surface Rh bonded to 9 Rh, and to F of the species", "atoms_like_it_with_itself": 5, "bond_lengths_ang": {"Rh": "2.60 to 2.74", "species F": [2.2]}, "height_over_the_clean_face's_outermost_heavy_atom_ang": 0.0, "binding_energy_eV": {"r²SCAN": 306.85, "RPBE": 306.84, "PBEsol": 306.85}, "shifts": [{"from": "the substrate's own line", "eV": {"r²SCAN": -0.37, "RPBE": -0.38, "PBEsol": -0.36}, "initial-state_part_in_r²SCAN_eV": -0.38, "final-state_part_in_r²SCAN_eV": 0.01}], "in_r²SCAN": {"bader_charge_without_and_with_the_hole_e": [0.14, 0.01], "range_of_the_like_atoms'_initial-state_shifts_from_this_one_eV": [-0.03, 0.23], "correction_for_the_hole's_images_already_included_eV": 0.0}}], "agreement_of_the_functionals": {"shifts_whose_sign_they_agree_on": 6, "shifts_whose_sign_they_disagree_on": 0, "their_mean_span": "0.21 eV, or 5% of the shifts' mean size"}, "clean_face's_top_atoms'_binding_energies_in_r²SCAN_eV": ["Rh bonded to 9 Rh, 0.0 Å deep: 306.79", "Rh bonded to 12 Rh, 2.2 Å deep: 307.41"], "structure": {"about": "In Å, with z along the outward normal. The atoms with lines are numbered, and the rest of the species and the slab's nearest atoms follow.", "cell_ang": [[10.714, 0.0, 0.0], [-5.357, 9.279, 0.0], [0.0, 0.0, 21.0]], "atoms": ["S1 0.00 0.00 0.00", "F2 3.17 1.85 -0.95", "F3 -1.93 0.49 -0.42", "F4 1.43 -0.52 0.48", "Rh5 0.51 0.29 -2.48", "Rh6 1.83 2.64 -2.51", "F -0.63 -0.36 1.39", "F 0.27 1.49 0.48", "F -0.56 -1.90 -0.42", "Rh -2.17 0.32 -2.48", "Rh -0.80 -2.05 -2.48", "Rh 3.20 0.26 -2.51", "Rh 4.56 2.63 -2.51", "Rh 0.55 3.37 -4.65", "Rh -0.83 2.64 -2.53", "Rh 0.51 4.94 -2.52", "Rh 1.85 1.06 -4.66", "Rh 3.20 3.39 -4.69", "Rh 3.19 4.95 -2.53", "Rh -0.82 1.06 -4.68", "Rh 0.52 -1.26 -4.68", "Rh 1.89 -2.05 -2.53", "Rh 7.22 2.63 -2.53", "Rh 5.89 4.92 -2.53", "Rh -4.83 0.28 -2.53"]}, "run_times": ["the ground state of a slab in VASP, in PBEsol and then RPBE and then r²SCAN (71 atoms): 2,409 s on 16 vCPUs (AMD EPYC).", "a core hole of a slab in VASP, in PBEsol and then RPBE and then r²SCAN, 6 runs (71 atoms): 1,560 to 2,975 s each on 16 vCPUs (AMD EPYC, Intel Xeon)."]}